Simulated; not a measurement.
{"formula": "Sc2ZrGa", "space_group": "P4/mmm", "property": "optical response and colour of a metal", "method": {"name": "r²SCAN", "program": "dft", "known_error": "In our tests on 21 metals, its reflectance near 633 nm missed the measured one by 4 percentage points in the median, but by 19 to 28 in copper, TiN and AuAl₂, and in an earlier test by 38 in VN."}, "notes": ["The spectrum is that of independent particles, without local fields or spin–orbit coupling. The free electrons' damping isn't calculated, but taken as 0.1 eV. The transitions between bands are smeared by 0.1 eV, and their lifetimes, which would smooth peaks and dips, are left out.", "A reflectance is a flat surface's at normal incidence, and the colour is that of its mirror reflection in daylight. They and ε are means over polarisations. The film is free-standing and has that mean ε, and the sunlight is AM1.5G. The sphere is far smaller than the wavelength, and a value for a range is a mean over photon energy. The dip is the lowest clear local minimum from 390 to 750 nm, and its place is only rough.", "The lowest plasmon is taken as the first energy at which ε₁ rises through zero with an ε₂ under 2, or under 5 if that zero is sharp. The strongest peak of energy loss can lie far higher. Over 8 eV ε₁ often grazes zero, so the plasmon can be many eV wide, and another zero could have counted. Its energy hasn't been tested against measurement."], "structure": {"cell": {"a": 3.268, "c": 7.993}, "sites": [["Sc", "2g", 0, 0, 0.2783], ["Zr", "1c", 0.5, 0.5, 0], ["Ga", "1d", 0.5, 0.5, 0.5]], "relaxed_in": "r²SCAN", "starting_structure": "a calculated one from the Alexandria database"}, "values": {"unscreened_plasma_energy_of_free_electrons_eV": 3.81, "least_unscreened_plasma_energy_over_polarisations_eV": 2.64, "polarisation_of_plasmon_and_onset": "across c", "lowest_plasmon_eV": 14.54, "interband_onset_eV": null, "reflectance_percent": {"450 nm": 49, "550 nm": 51, "633 nm": 55, "650 nm": 55}, "permittivity_at_633_nm": {"ε1": -1.3, "ε2": 20}, "dip_in_reflectance": {"wavelength_nm": 420, "reflectance_percent": 47}, "interband_ε2": {"0.5 eV": 43, "0.75 eV": 36, "1 eV": 35, "1.25 eV": 26, "1.5 eV": 24, "2 eV": 19, "3 eV": 15, "5 eV": 7.1}, "plasmonic_quality_−ε1/ε2_at_633_nm": 0.07, "colour_CIELAB": {"L*": 77, "a*": 2, "b*": 4, "C*": 4}, "sunlight_absorbed_by_an_opaque_piece_percent": 43, "daylight_through_a_10_nm_film_percent": 26, "width_of_hyperbolic_range_eV": 0.0, "absorption_of_a_small_sphere_in_water_um2_per_um3": {"400 to 700 nm": 16, "700 to 1350 nm": 5.4}, "mean_interband_ε2_from_800_to_2500_nm": 32}, "ground_state": {"method": "r²SCAN", "program": "dft", "energy_above_hull_meV_per_atom": 75, "magnetic_order": "none"}, "notes_on_the_results": {"notes": ["The free electrons' plasma energy is 3.81 eV (4.3 across c and 2.6 along c). The plasmon is given for light polarised across c, where the crystal conducts best. That polarisation's ε₁ first rises through zero at 2.54 eV, but with an ε₂ of 14 that is too damped to count as a plasmon. The lowest zero that is sharp, or has little loss, is the plasmon at 14.54 eV.", "Up to 8 eV, the mean ε₂ of the transitions between bands has a local peak of 5.5 at 7.0 eV. For light polarised across c, the ε₂ of the transitions between bands is already over 1 at 0.3 eV, the lowest energy that is looked at, so no onset is given. A clear window, in which it stays under 1 just above the plasmon, is looked for only where the plasmon lies under 5 eV.", "At 633 nm, depending on the polarisation, it reflects 53% across c and 58% along c, a contrast of 5 points.", "The absorption of a small sphere of it in water has no strong, clear peak between 0.5 and 5 eV, but rises to 77 μm² per μm³ by 5 eV. The sphere's plasmon needs ε₁ near −3.5 and a small ε₂.", "From 0.40 eV to 1.95 eV, ε₁ is negative for one polarisation and positive for another, and that is the widest of several such stretches. But to count as hyperbolic it has to be larger in size than ε₂ in both, and no such range is 0.05 eV wide. Within that stretch it comes nearest at 0.66 eV, where ε is −24 + 47i across c and 16 + 31i along c."]}, "run_times": {"this_property": ["r²SCAN single point with independent-particle optics (4 atoms, 726 k-points, 363-point k-mesh for the optics, 65 bands, k·p interpolation between the k-points): 29 s on 4 vCPUs (AMD EPYC)."]}}